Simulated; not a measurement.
{"formula": "Zr4InSbN2", "space_group": "P-6m2", "property": "orbital make-up of the electronic states", "method": {"name": "r²SCAN, with Löwdin's projections of the states", "program": "our DFT code", "known_error": "In our tests on 61 crystals, our DFT code and VASP agreed within 0.05 eV on a centre and 1 point on a share nine times in ten, but another choice of orbitals often changes a share by 10 to 60% of itself, and typically moves a centre by 0.1 eV, or by 0.3 for an early metal's d and 0.7 for a metal's p."}, "notes": ["Our DFT code projects the states on free atoms' orbitals, made orthogonal by Löwdin's method, and our own script averages over energy, so counts and shares are approximate.", "A shell's centre is the mean energy of the middle 80% of its filled states, over all its element's atoms, and its marks are the means around their 10% and 90% points. Its count includes its share of the bonds, so a formally empty shell has one too.", "What a shell has below the lowest energy that is counted, as in the 2s bands of N, O and F, is left out, so its count can be short.", "Energies are from the Fermi level, and states are counted down to −12 eV, or −17 for In 5s and Sb 5s. A shell may have gaps between its marks, so its centre is a mean and needn't be a level. Weight in a distant band can pull a mark far out, and the centre too.", "Densities of states are of both spins, and are converged to about 5%, except beside narrow peaks and in dips. Those at the Fermi level are averaged over about 0.1 eV, so beside a steep edge they take in its tail.", "The rest of the states lies in shells that aren't named, such as most elements' outer s, or in no orbital, as between the atoms. Most metals' empty p shells aren't projected on, so their neighbours' counts and shares take in part of that weight.", "These states are calculated without spin–orbit coupling, which would split In 5p and Sb 5p."], "values": {"filled_shells": {"Zr 4d": {"electrons_per_atom": 2.8, "centre_eV": -2.97, "lower_mark_eV": -6.1, "upper_mark_eV": -0.5}, "In 5s": {"electrons_per_atom": 1.2, "centre_eV": -5.66, "lower_mark_eV": -8.0, "upper_mark_eV": -3.0}, "In 5p": {"electrons_per_atom": 2.2, "centre_eV": -2.6, "lower_mark_eV": -6.4, "upper_mark_eV": -1.1}, "Sb 5s": {"electrons_per_atom": 1.5, "centre_eV": -10.14, "lower_mark_eV": -11.8, "upper_mark_eV": -6.5}, "Sb 5p": {"electrons_per_atom": 3.5, "centre_eV": -3.55, "lower_mark_eV": -6.4, "upper_mark_eV": -0.7}, "N 2p": {"electrons_per_atom": 4.0, "centre_eV": -5.41, "lower_mark_eV": -6.3, "upper_mark_eV": -4.3}}, "states_at_the_fermi_level_per_eV_per_atom": 0.52, "mean_states_per_eV_per_atom_in_ranges_from_the_fermi_level": {"−1.5 to 0 eV": 0.38, "−0.3 to 0 eV": 0.46, "0 to 0.3 eV": 0.53, "0 to 1.5 eV": 0.52}, "shares_at_the_fermi_level_percent": {"Zr 4d": 78, "In 5p": 7, "Sb 5p": 6, "N 2p": 3, "In 5s": 1, "the rest": 4}, "states_at_the_fermi_level_per_eV_per_atom_of_its_element": {"Zr 4d": 0.8, "In 5s": 0.039, "In 5p": 0.3, "Sb 5s": 0.019, "Sb 5p": 0.27, "N 2p": 0.07}}, "structure": {"cell": {"a": 3.388, "c": 14.093}, "sites": [["Zr", "2g", 0, 0, 0.3434], ["Zr", "2h", "1/3", "2/3", 0.1739], ["In", "1a", 0, 0, 0], ["Sb", "1d", "1/3", "2/3", 0.5], ["N", "2i", "2/3", "1/3", 0.2561]], "relaxed_in": "r²SCAN", "starting_structure": "a calculated one from the Open Quantum Materials Database"}, "ground_state": {"method": "r²SCAN", "program": "our DFT code", "energy_above_hull_meV_per_atom": 101, "magnetic_order": "none"}, "notes_on_the_results": {"notes": ["Within 1.5 eV of the Fermi level the density of states, per eV and atom and averaged over about 0.1 eV, is highest (0.75) at the upper end of that range. Within 1.5 eV of the Fermi level it is lowest (0.29) at −0.55 eV."]}, "run_times": {"this_property": ["Our DFT code, r²SCAN single point with density of states (8 atoms, 432 k-points, 2,420-point k-mesh for the density of states): 2.0 min on 4 vCPUs (Intel Xeon)."]}}